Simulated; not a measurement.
{"formula": "Na3Mg2RuO6", "space_group": "C2/m", "property": "orbital make-up of the electronic states", "method": {"name": "r²SCAN, with Löwdin's projections of the states", "program": "our DFT code", "known_error": "In our tests on 61 crystals, our DFT code and VASP agreed within 0.05 eV on a centre and 1 point on a share nine times in ten, but another choice of orbitals often changes a share by 10 to 60% of itself, and typically moves a centre by 0.1 eV, or by 0.3 for an early metal's d and 0.7 for a metal's p."}, "notes": ["Our DFT code projects the states on free atoms' orbitals, made orthogonal by Löwdin's method, and our own script averages over energy, so counts and shares are approximate.", "A shell's centre is the mean energy of the middle 80% of its filled states, over all its element's atoms, and its marks are the means around their 10% and 90% points. Its count includes its share of the bonds, so a formally empty shell has one too.", "What a shell has below the lowest energy that is counted, as in the 2s bands of N, O and F, is left out, so its count can be short.", "Energies are from the valence-band top, and states are counted down to −12 eV. A shell may have gaps between its marks, so its centre is a mean and needn't be a level. Weight in a distant band can pull a mark far out, and the centre too.", "The shares of the highest filled and the lowest empty state are means over any states that are degenerate with them. Those within 0.3 eV can differ, since a flatter band nearby can outweigh that state.", "The rest of the states lies in shells that aren't named, such as most elements' outer s, or in no orbital, as between the atoms. Most metals' empty p shells aren't projected on, so their neighbours' counts and shares take in part of that weight.", "The remaining notes are on the crystal's structure and ground state.", "A non-collinear magnetic order, of which none was calculated, may be lower.", "r²SCAN can choose the wrong magnetic order, or give one to a crystal that really has none."], "caution": "The crystal's structure or ground state is in some doubt; see the notes after the results.", "values": {"filled_shells": {"Ru 4d": {"electrons_per_atom": 5.6, "centre_eV": -4.02, "lower_mark_eV": -5.6, "upper_mark_eV": -0.3}, "O 2p": {"electrons_per_atom": 5.2, "centre_eV": -2.42, "lower_mark_eV": -4.8, "upper_mark_eV": -0.9}}, "shares_within_0.3_eV_of_the_valence_band_top_percent": {"O 2p": 60, "Ru 4d": 36, "the rest": 4}, "shares_within_0.3_eV_of_the_conduction_band_bottom_percent": {"Ru 4d": 65, "O 2p": 31, "the rest": 5}, "shares_of_the_highest_filled_state_percent": {"O 2p": 62, "Ru 4d": 35, "the rest": 3}, "shares_of_the_lowest_empty_state_percent": {"Ru 4d": 67, "O 2p": 25, "the rest": 7}}, "structure": {"cell": {"a": 5.264, "b": 9.114, "c": 5.605, "beta": 108.34}, "sites": [["Na", "2a", 0, 0, 0], ["Na", "4g", 0, 0.3305, 0], ["Mg", "4h", 0, 0.1665, 0.5], ["Ru", "2d", 0, 0.5, 0.5], ["O", "4i", 0.2524, 0, 0.702], ["O", "8j", 0.2256, 0.342, 0.7032]], "relaxed_in": "r²SCAN", "starting_structure": "a calculated one, made by putting other elements into a structure from the Materials Project or the Crystallography Open Database and relaxing it with the learned potential PET-OMat"}, "ground_state": {"method": "r²SCAN", "program": "our DFT code", "energy_above_hull_meV_per_atom": 0, "magnetic_order": "antiferromagnetic"}, "notes_on_the_results": {"notes": ["The remaining notes are on the crystal's structure and ground state.", "Without a U, the gap in r²SCAN of a compound with moments on an open d shell can be several times too narrow.", "The ground state leaves out spin–orbit coupling, which is strong on Ru, and can change or remove the moments, and with them the order and any gap."]}, "run_times": {"this_property": ["Our DFT code, r²SCAN single point with density of states (24 atoms, 80 k-points, 704-point k-mesh for the density of states, spin-polarised): 32 s on 16 vCPUs (AMD EPYC)."]}}